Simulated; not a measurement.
{"material": "amorphous SiO₂/largely crystalline HfO₂ with an oxide layer of 75% Ti and 25% Hg", "family": "dipole layers between amorphous silica and largely crystalline hafnia", "design": {"dopant": "Ti", "codopant": "Hg", "share": 25}, "added_cations_1e14_per_cm2": {"Hg": 1.81, "Ti": 5.44}, "method": "Learned potentials made this structure. NEP89 quenched the two films, and PET-MAD relaxed them, and then, with every mass set to 25 u, melted the middle of the stack at 5000 K, held it at 3200 K for 4.5 ps, cooled it to 1400 K in 9 ps and then to 100 K, and relaxed it. r²SCAN at 500 eV (PAW, Γ point, dipole correction) then relaxed it for up to 12 steps, towards 0.12 eV/Å. Atoms tagged 0 stayed where the potentials put them, and those tagged 2 moved as one body. The undoped stacks' and crystalline oxides' values were calculated beforehand in the DFT code, with the same PAW files. A threshold shift is the vacuum step of a blank, which is the same stack with a layer of HfO₂, less this stack's.", "check_against_measurements": "This method missed its check: for six elements, differences between mean shifts were 0.32 V off, where 0.25 was allowed and predicting no change gives 0.44. That supports a large change's direction, and not its size. The other quantities are unchecked. No measured shift was compared for Hg. Measured with Ti alone, in other stacks: about +0.25 V for 1 nm of its oxide (Maeng et al., Applied Physics Letters 96, 082905, 2010).", "limits": "There is no silicon channel, gate metal or fixed charge, and the layer was put at the interface by hand. The potentials have no explicit long-range electrostatics. PET-MAD's energies favour large dipoles more than r²SCAN's do, so it probably exaggerates differences between layers. The slab's free faces can set its gap. The melt's height is fixed by an assumed volume for each oxide, which the added thickness mostly repeats.", "note": "This is one small glass. Its step scatters from glass to glass by 0.6 to 1.2 V, depending on the layer, so only the mean of many is a prediction. A state's shares are as the DFT code divides it among the atoms, and another division would give other shares.", "zero_of_the_shifts": "The blank only adds HfO₂ to HfO₂, which should shift nothing, yet its vacuum step lies 0.26 ± 0.05 V from that of the stack with no layer, for an unknown cause. So the zero of these shifts is unsure by about that much, and those from the blank were mostly more negative than the measured ones.", "threshold_shift_of_all_cells_V": {"mean": -0.39, "standard_error": 0.068, "cells": 112, "mean_from_the_stack_with_no_layer": -0.12}, "r2SCAN": {"vacuum_step_hafnia_less_silica_eV": -0.129, "slab_gap_eV": 1.769, "highest_filled_state_shares": {"O": 0.95, "Si": 0.0, "Hf": 0.05, "Ti": 0.0, "Hg": 0.0}, "lowest_empty_state_shares": {"O": 0.46, "Si": 0.0, "Hf": 0.04, "Ti": 0.04, "Hg": 0.47}, "threshold_shift_V": -0.847, "largest_force_left_eV_per_angstrom": 0.415, "dopants": {"Hg": {"effective_coordination_number": 2.67, "oxygen_bond_angstrom": 2.214, "share_of_its_oxygens_on_Si": 0.5, "share_of_its_oxygens_on_Hf": 0.5}, "Ti": {"effective_coordination_number": 4.09, "oxygen_bond_angstrom": 1.839, "share_of_its_oxygens_on_Si": 0.38, "share_of_its_oxygens_on_Hf": 0.62}}, "Si_O_Si_bridges": 42, "oxygens_on_one_Si": 12, "O_O_bonds": 0}, "structure_from_the_learned_potentials": {"cell_angstrom": [10.5, 10.5, 29.0], "elements": "O O O O O O Si O Si Si Si O O O O O Si Si Si O O O O O O Si Si Si O O O Si O O O O Si O O O O Si O O O O Si Si O O Si Si O O Si O O O O O Si Si Si Si O O O Si O O O Si O O Hf O O Hf O Hf O O O Hf O Hf O O O O Hf O Hf Hf Hf Hf O O O O O O Hf O O O Hf O Hf O O O O Hf O O Hf Hf O O O Hf O O Hf O Hf O O O Hf Hf O O O Hf Hf O O O O Hf O O O O O Ti O Ti Hg O O O O Ti O O O O O Ti Hg Ti O Ti", "tags": "1011100110110100010100100110001000010111100100001000111100111110010101012111221222212211122121112112112221111211222212122112211221112212211122211111111111111111111111", "positions_angstrom": [[7.771, 2.491, 9.941], [5.072, 6.774, 6.438], [5.598, 5.915, 9.895], [8.354, 4.177, 11.829], [1.503, 5.33, 13.592], [7.881, 7.636, 6.101], [1.552, 8.604, 6.444], [6.61, 8.214, 10.726], [4.005, 5.708, 9.734], [4.148, 9.952, 6.276], [6.759, 9.012, 15.383], [3.282, 7.093, 10.078], [2.979, 3.093, 6.346], [1.942, 0.496, 12.174], [3.766, 5.393, 8.168], [9.77, 1.144, 8.533], [4.413, 2.364, 6.577], [7.854, 9.316, 10.911], [8.202, 1.289, 8.937], [3.759, 2.351, 12.334], [1.189, 4.68, 7.927], [5.832, 3.13, 6.269], [0.848, 8.561, 11.988], [2.469, 7.542, 7.308], [9.342, 5.638, 5.38], [10.451, 7.58, 11.054], [3.457, 0.864, 11.861], [9.357, 4.074, 5.827], [6.7, 7.83, 8.293], [0.802, 9.751, 7.307], [0.746, 6.876, 9.819], [0.252, 5.694, 8.788], [4.373, 0.968, 5.729], [9.897, 6.681, 7.788], [2.63, 5.498, 5.845], [8.061, 6.116, 9.944], [3.447, 0.871, 8.73], [5.294, 1.293, 16.786], [0.745, 10.093, 10.009], [3.566, 4.437, 10.643], [9.796, 6.342, 11.888], [7.42, 2.819, 6.549], [1.883, 1.278, 8.547], [4.107, 4.846, 13.184], [0.444, 3.66, 5.739], [4.423, 2.023, 8.165], [1.805, 4.212, 6.471], [0.62, 0.262, 8.546], [3.62, 3.601, 15.536], [3.784, 10.035, 7.869], [9.432, 7.019, 6.248], [6.34, 7.835, 6.715], [9.922, 0.361, 12.323], [10.039, 4.638, 9.801], [6.76, 6.978, 9.669], [9.269, 4.649, 14.821], [8.34, 2.939, 5.141], [7.462, 1.465, 7.482], [7.45, 1.861, 12.578], [3.82, 0.608, 10.283], [4.333, 3.827, 11.953], [9.048, 5.271, 10.919], [3.005, 5.867, 13.844], [3.541, 6.37, 6.893], [8.438, 3.956, 7.225], [7.704, 10.443, 9.723], [2.795, 9.296, 5.571], [7.344, 2.976, 11.451], [5.598, 9.187, 6.151], [4.328, 10.155, 12.565], [0.24, 7.899, 5.704], [0.664, 10.163, 11.645], [7.894, 2.992, 21.841], [3.843, 6.453, 18.165], [2.409, 6.734, 19.736], [9.162, 8.203, 20.265], [7.893, 9.993, 21.842], [4.055, 1.238, 22.338], [9.359, 1.655, 14.74], [1.39, 6.487, 23.433], [7.938, 1.24, 23.798], [10.422, 6.489, 22.039], [10.421, 2.989, 22.041], [8.434, 2.86, 19.31], [2.685, 4.738, 23.809], [1.39, 2.987, 23.434], [8.445, 9.512, 18.034], [5.181, 10.022, 19.133], [1.469, 4.895, 19.859], [7.937, 4.739, 23.796], [6.645, 2.986, 23.428], [3.918, 8.128, 20.227], [9.307, 4.738, 22.326], [1.901, 2.71, 19.789], [6.612, 0.44, 18.001], [4.984, 8.174, 18.317], [0.244, 1.237, 23.854], [8.755, 4.139, 17.614], [6.513, 7.205, 18.925], [5.498, 1.236, 23.859], [4.086, 4.609, 20.262], [7.973, 7.973, 15.636], [1.391, 9.986, 23.434], [0.243, 4.738, 23.855], [2.644, 6.491, 21.852], [5.576, 8.382, 14.458], [8.056, 6.491, 19.761], [9.281, 4.827, 20.15], [2.986, 10.039, 19.699], [10.42, 9.987, 22.043], [3.064, 9.091, 17.827], [3.6, 1.413, 20.234], [5.168, 9.987, 22.046], [6.644, 6.486, 23.427], [2.685, 1.241, 23.811], [5.497, 8.236, 23.859], [0.03, 4.926, 18.344], [9.308, 1.238, 22.326], [1.291, 0.638, 19.415], [2.642, 2.992, 21.851], [7.895, 6.491, 21.841], [3.063, 4.827, 17.046], [2.685, 3.178, 18.104], [2.685, 8.24, 23.808], [4.057, 8.237, 22.337], [9.176, 1.05, 20.136], [10.144, 9.821, 19.392], [5.497, 4.737, 23.859], [7.937, 8.239, 23.796], [9.206, 8.499, 10.527], [1.83, 8.084, 16.607], [8.501, 3.058, 15.889], [0.243, 8.236, 23.856], [5.168, 2.987, 22.046], [3.021, 6.309, 15.447], [6.644, 9.986, 23.428], [9.308, 8.237, 22.326], [1.351, 8.509, 19.88], [0.31, 9.158, 17.398], [0.944, 4.528, 16.431], [5.169, 6.486, 22.045], [4.055, 4.737, 22.338], [2.642, 9.993, 21.852], [1.461, 6.473, 17.88], [7.348, 10.424, 14.902], [0.121, 7.249, 15.652], [0.05, 2.949, 18.93], [5.181, 2.947, 16.148], [5.857, 3.596, 11.505], [5.413, 3.675, 19.428], [1.411, 1.459, 15.837], [6.006, 9.19, 16.832], [7.679, 9.7, 12.422], [6.685, 3.29, 15.228], [9.254, 6.682, 18.073], [3.929, 8.804, 13.914], [2.696, 9.183, 15.086], [6.43, 2.049, 19.357], [6.89, 4.58, 19.695], [8.145, 1.748, 17.505], [3.358, 7.296, 13.093], [9.212, 8.146, 16.959], [4.231, 8.602, 10.966], [0.271, 5.492, 14.984], [5.103, 4.101, 17.605], [8.424, 0.64, 13.487]]}, "structure_after_r2SCAN": {"cell_angstrom": [10.5, 10.5, 29.0], "elements": "O O O O O O Si O Si Si Si O O O O O Si Si Si O O O O O O Si Si Si O O O Si O O O O Si O O O O Si O O O O Si Si O O Si Si O O Si O O O O O Si Si Si Si O O O Si O O O Si O O Hf O O Hf O Hf O O O Hf O Hf O O O O Hf O Hf Hf Hf Hf O O O O O O Hf O O O Hf O Hf O O O O Hf O O Hf Hf O O O Hf O O Hf O Hf O O O Hf Hf O O O Hf Hf O O O O Hf O O O O O Ti O Ti Hg O O O O Ti O O O O O Ti Hg Ti O Ti", "tags": "1011100110110100010100100110001000010111100100001000111100111110010101012111221222212211122121112112112221111211222212122112211221112212211122211111111111111111111111", "positions_angstrom": [[7.862, 2.46, 9.993], [5.072, 6.774, 6.438], [5.635, 5.921, 9.902], [8.313, 4.247, 11.828], [1.763, 5.312, 13.462], [7.881, 7.636, 6.101], [1.552, 8.604, 6.444], [6.665, 8.225, 10.753], [4.045, 5.703, 9.729], [4.148, 9.952, 6.276], [7.11, 8.813, 15.307], [3.31, 7.086, 10.052], [2.979, 3.093, 6.346], [2.08, 0.37, 12.212], [3.766, 5.393, 8.168], [9.77, 1.144, 8.533], [4.413, 2.364, 6.577], [7.897, 9.325, 10.891], [8.202, 1.289, 8.937], [3.732, 2.355, 12.352], [1.189, 4.68, 7.927], [5.832, 3.13, 6.269], [0.938, 8.501, 11.971], [2.469, 7.542, 7.308], [9.342, 5.638, 5.38], [10.495, 7.562, 11.047], [3.553, 0.851, 11.865], [9.357, 4.074, 5.827], [6.7, 7.83, 8.293], [0.802, 9.751, 7.307], [0.773, 6.874, 9.799], [0.252, 5.694, 8.788], [4.373, 0.968, 5.729], [9.897, 6.681, 7.788], [2.63, 5.498, 5.845], [8.099, 6.159, 9.922], [3.447, 0.871, 8.73], [5.633, 1.004, 16.684], [0.797, 10.088, 10.007], [3.658, 4.419, 10.642], [9.828, 6.34, 11.88], [7.42, 2.819, 6.549], [1.883, 1.278, 8.547], [4.37, 4.829, 13.141], [0.444, 3.66, 5.739], [4.423, 2.023, 8.165], [1.805, 4.212, 6.471], [0.62, 0.262, 8.546], [3.964, 3.43, 15.436], [3.784, 10.035, 7.869], [9.432, 7.019, 6.248], [6.34, 7.835, 6.715], [10.087, 0.315, 12.37], [10.04, 4.639, 9.802], [6.782, 7.002, 9.68], [9.552, 4.532, 14.73], [8.34, 2.939, 5.141], [7.462, 1.465, 7.482], [7.773, 1.917, 12.7], [3.848, 0.642, 10.274], [4.421, 3.77, 11.929], [9.051, 5.295, 10.908], [3.26, 5.842, 13.776], [3.541, 6.37, 6.893], [8.438, 3.956, 7.225], [7.712, 10.428, 9.699], [2.795, 9.296, 5.571], [7.448, 2.935, 11.502], [5.598, 9.187, 6.151], [4.518, 10.172, 12.503], [0.24, 7.899, 5.704], [0.794, 10.098, 11.636], [8.315, 2.693, 21.736], [4.209, 6.143, 18.104], [2.765, 6.484, 19.663], [9.556, 7.892, 20.151], [8.314, 9.694, 21.737], [4.476, 0.94, 22.234], [9.83, 1.534, 14.952], [1.81, 6.189, 23.329], [8.358, 0.942, 23.694], [10.842, 6.191, 21.935], [10.842, 2.69, 21.937], [8.756, 2.6, 19.303], [3.105, 4.439, 23.705], [1.811, 2.689, 23.329], [8.8, 9.3, 17.954], [5.545, 9.736, 19.022], [1.84, 4.601, 19.697], [8.358, 4.441, 23.692], [7.065, 2.688, 23.324], [4.312, 7.835, 20.117], [9.728, 4.44, 22.221], [2.36, 2.445, 19.697], [6.955, 0.169, 17.907], [5.355, 7.859, 18.247], [0.664, 0.939, 23.75], [9.061, 3.966, 17.571], [6.933, 6.936, 18.796], [5.918, 0.938, 23.755], [4.402, 4.23, 20.141], [8.334, 7.778, 15.5], [1.811, 9.688, 23.33], [0.664, 4.44, 23.751], [3.064, 6.193, 21.748], [5.943, 8.329, 14.285], [8.426, 6.192, 19.682], [9.688, 4.514, 20.02], [3.395, 9.776, 19.608], [10.841, 9.689, 21.938], [3.43, 8.761, 17.77], [4.012, 1.165, 20.087], [5.589, 9.689, 21.942], [7.065, 6.188, 23.323], [3.105, 0.942, 23.706], [5.918, 7.938, 23.754], [0.382, 4.73, 18.238], [9.728, 0.94, 22.222], [1.691, 0.388, 19.27], [3.063, 2.694, 21.746], [8.316, 6.193, 21.736], [3.395, 4.572, 16.981], [3.023, 2.856, 17.936], [3.106, 7.942, 23.703], [4.477, 7.939, 22.232], [9.595, 0.805, 20.028], [10.517, 9.531, 19.37], [5.918, 4.439, 23.754], [8.357, 7.941, 23.691], [9.268, 8.53, 10.557], [2.18, 7.878, 16.527], [8.73, 3.034, 15.848], [0.664, 7.938, 23.751], [5.589, 2.689, 21.942], [3.284, 6.147, 15.403], [7.065, 9.688, 23.324], [9.729, 7.939, 22.221], [1.734, 8.251, 19.795], [0.652, 8.968, 17.312], [1.261, 4.275, 16.325], [5.589, 6.188, 21.94], [4.476, 4.439, 22.233], [3.063, 9.695, 21.747], [1.808, 6.248, 17.787], [7.73, 10.272, 14.953], [0.447, 7.052, 15.583], [0.447, 2.643, 18.673], [5.464, 2.677, 16.077], [5.903, 3.35, 11.489], [5.772, 3.348, 19.366], [0.515, 1.413, 16.861], [6.348, 8.897, 16.741], [7.762, 9.798, 12.398], [6.939, 3.117, 15.149], [9.627, 6.456, 17.969], [4.255, 8.799, 13.87], [3.08, 9.087, 15.104], [6.822, 1.734, 19.309], [7.24, 4.28, 19.657], [8.46, 1.58, 17.436], [3.614, 7.292, 13.086], [9.54, 7.929, 16.879], [4.195, 8.622, 10.934], [0.593, 5.318, 14.914], [5.454, 3.795, 17.544], [8.643, 0.549, 13.499]]}, "run_times": ["melt and quench of 2 cells with the learned potential PET-MAD, 64 runs (166 atoms): 3,304 to 5,383 s each on 4 vCPUs (AMD EPYC, Intel Xeon).", "r²SCAN relaxation, 123 runs (166 atoms): 114 to 1,283 s each on 16 vCPUs (AMD EPYC, Intel Xeon).", "HSE06 single point, 4 runs (166 atoms): 434 to 530 s each on 16 vCPUs (AMD EPYC)."]}